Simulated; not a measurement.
{"formula": "Pd10Au11Sn3", "space_group": "P4mm", "property": "plasma frequency and Fermi velocity", "method": {"name": "r²SCAN", "program": "The DFT code and BoltzTraP2 26.3.1", "known_error": "In our tests on 28 metals, its plasma frequencies missed the measured ones by 13% in the median and were mostly too high, most of all in the magnets Fe and FeSn, at 1.7 and 2.6 times the measured."}, "notes": ["BoltzTraP2 interpolated the bands from 2400 irreducible k-points. The sums over the Fermi surface are at 300 K, without spin–orbit coupling. The plasma frequency is Drude's, unscreened. All electrons are taken to have one mean free path λ, which isn't calculated. Correlations that make electrons heavier are left out."], "values": {"plasma_frequency_eV": 3.16, "rms_fermi_velocity_1e5_m_per_s": 5.4, "resistivity_times_mean_free_path_1e-16_ohm_m2": 28.8, "lowest_plasma_frequency_eV": 1.96, "highest_plasma_frequency_eV": 3.61, "resistivity_times_mean_free_path_along_best_axis_1e-16_ohm_m2": 22.6, "resistivity_times_mean_free_path_along_worst_axis_1e-16_ohm_m2": 63.8}, "structure": {"cell": {"a": 4.041, "c": 24.557}, "sites": [["Pd", "1a", 0, 0, 0], ["Pd", "1a", 0, 0, 0.1608], ["Pd", "1a", 0, 0, 0.3216], ["Pd", "1a", 0, 0, 0.4853], ["Pd", "2c", 0.5, 0, 0.0807], ["Pd", "2c", 0.5, 0, 0.2402], ["Pd", "2c", 0.5, 0, 0.4015], ["Au", "1a", 0, 0, 0.6558], ["Au", "1a", 0, 0, 0.8305], ["Au", "1b", 0.5, 0.5, 0.0012], ["Au", "1b", 0.5, 0.5, 0.6591], ["Au", "1b", 0.5, 0.5, 0.8318], ["Au", "2c", 0.5, 0, 0.5699], ["Au", "2c", 0.5, 0, 0.7443], ["Au", "2c", 0.5, 0, 0.9176], ["Sn", "1b", 0.5, 0.5, 0.1571], ["Sn", "1b", 0.5, 0.5, 0.3184], ["Sn", "1b", 0.5, 0.5, 0.4779]], "relaxed_in": "r²SCAN", "starting_structure": "a calculated one from the Open Quantum Materials Database"}, "ground_state": {"method": "r²SCAN", "program": "dft", "energy_above_hull_meV_per_atom": 27, "magnetic_order": "none"}, "notes_on_the_results": {"notes": ["The plasma frequency is 3.61 eV in the ab plane and 1.96 along c, with a root mean square of 3.16. On their own k-mesh, these sums have 0.22 states per eV and atom at the Fermi level.", "The resistivity times λ is 22.6 × 10⁻¹⁶ Ω m² in the ab plane and 63.8 along c, with a harmonic mean of 28.8."]}, "run_times": {"this_property": ["r²SCAN single point with band energies, 18 runs (24 atoms, 128 k-points): from 49 s (bands at 36 k-points) to 12 min (bands at 400 k-points) on 16 vCPUs, summing to 73 min.", "BoltzTraP2, band interpolation and Boltzmann transport, 6 runs (24 atoms): from 3 s (16 bands, 36 irreducible k-points) to 47 s (17 bands, 2,400 irreducible k-points) on 4 vCPUs, summing to 76 s.", "Together these used 19 vCPU-hours."]}}